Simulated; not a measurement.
{"material": "amorphous SiO₂/largely crystalline HfO₂ with an oxide layer of 50% La and 50% Zr, at 3.6×10¹⁴ cations/cm²", "family": "thinner and thicker dipole layers between amorphous silica and largely crystalline hafnia", "design": {"dopant": "La", "codopant": "Zr", "share": 50, "cations": 4}, "added_cations_1e14_per_cm2": {"La": 1.81, "Zr": 1.81}, "method": "Learned potentials made this structure. NEP89 quenched the two films, and PET-MAD relaxed them, and then, with every mass set to 25 u, melted the middle of the stack at 5000 K, held it at 3200 K for 4.5 ps, cooled it to 1400 K in 9 ps and then to 100 K, and relaxed it. r²SCAN at 500 eV (PAW, Γ point, dipole correction) then relaxed it for up to 12 steps, towards 0.12 eV/Å. Atoms tagged 0 stayed where the potentials put them, and those tagged 2 moved as one body. The undoped stacks' and crystalline oxides' values were calculated beforehand in the DFT code, with the same PAW files. A threshold shift is the vacuum step of a blank, which is the same stack with a layer of HfO₂, less this stack's. The blank's layer has as many cations as this one. What HSE06 adds to the blank is taken from a blank with eight. No cell was tested for whether bonds still join the silica to the hafnia.", "check_against_measurements": "At this dose the method failed its check. With La, Al and Y, mean shifts from the blank were 0.165 V off, where predicting no shift gives 0.166, though the three came out in the measured order. From the stack with no layer, which wasn't the check's zero, they were 0.05 V off. The measured values were interpolated or scaled from other doses, and the other elements and quantities are unchecked at this one. Measured with La alone, in other stacks: −55 mV for each 10¹⁴/cm² (Suarez-Segovia et al., IEEE Electron Device Letters), and −0.35 V from a cap of unknown dose (Sato et al., VLSI Symposium 2008). No measured shift was compared for Zr.", "limits": "There is no silicon channel, gate metal or fixed charge, and the layer was put at the interface by hand. The potentials have no explicit long-range electrostatics. PET-MAD's energies favour large dipoles more than r²SCAN's do, so it probably exaggerates differences between layers. The slab's free faces can set its gap. The melt's height is fixed by an assumed volume for each oxide, which the added thickness mostly repeats.", "note": "This is one small glass. Its step scatters from glass to glass by 0.6 to 1.2 V, depending on the layer, so only the mean of many is a prediction. A state's shares are as the DFT code divides it among the atoms, and another division would give other shares.", "zero_of_the_shifts": "The blank only adds HfO₂ to HfO₂, which should shift nothing, yet its vacuum step lies 0.21 ± 0.05 V from that of the stack with no layer, for an unknown cause. So the zero of these shifts is unsure by about that much, and those from the blank were mostly more negative than the measured ones.", "threshold_shift_of_all_cells_V": {"mean": -0.257, "standard_error": 0.071, "cells": 127, "mean_from_the_stack_with_no_layer": -0.046}, "r2SCAN": {"vacuum_step_hafnia_less_silica_eV": -1.464, "slab_gap_eV": 4.104, "highest_filled_state_shares": {"O": 0.94, "Si": 0.02, "Hf": 0.01, "Zr": 0.01, "La": 0.01}, "lowest_empty_state_shares": {"O": 0.4, "Si": 0.0, "Hf": 0.6, "Zr": 0.0, "La": 0.0}, "threshold_shift_V": 0.656, "largest_force_left_eV_per_angstrom": 0.217, "dopants": {"La": {"effective_coordination_number": 5.93, "oxygen_bond_angstrom": 2.457, "share_of_its_oxygens_on_Si": 0.29, "share_of_its_oxygens_on_Hf": 0.93}, "Zr": {"effective_coordination_number": 5.7, "oxygen_bond_angstrom": 2.084, "share_of_its_oxygens_on_Si": 0.0, "share_of_its_oxygens_on_Hf": 1.0}}, "Si_O_Si_bridges": 43, "oxygens_on_one_Si": 10, "O_O_bonds": 0}, "HSE06_on_that_structure": {"vacuum_step_hafnia_less_silica_eV": -1.593, "slab_gap_eV": 5.16}, "structure_from_the_learned_potentials": {"cell_angstrom": [10.5, 10.5, 28.0], "elements": "O Si Si O O Si Si O O Si O O Si O O O O O Si O O O O O O O O O Si O O Si O O O Si Si O O O Si O O O Si O O Si O O Si Si Si O Si O O O O Si O O Si Si Si O Si Si O O O O Hf Hf O Hf Hf O O O Hf Hf O O O O O O O O O O Hf O O O Hf Hf Hf O O O O O O Hf O Hf O O O O O O O O O Hf Hf Hf O O O Hf O O O Hf O O Hf Hf Hf O O Hf O O Hf O O Hf O Hf O O Zr La La O O O O Zr O", "tags": "10001011111010010011000010101010111011110000100001011100011010100010011012111211221212221212222112122111222112121122222121111112121121222211112211111111111", "positions_angstrom": [[10.234, 0.192, 9.915], [2.773, 7.508, 6.133], [5.548, 6.995, 6.937], [3.584, 1.217, 7.878], [2.711, 5.155, 12.474], [3.217, 6.475, 8.644], [9.483, 5.441, 10.577], [9.475, 0.056, 15.215], [3.165, 0.591, 10.774], [4.014, 0.293, 12.194], [8.42, 2.448, 9.202], [2.497, 7.604, 7.733], [3.052, 1.888, 14.615], [8.548, 8.969, 5.976], [0.393, 4.509, 6.712], [9.325, 9.056, 11.692], [6.854, 7.806, 7.449], [10.115, 5.268, 9.075], [4.019, 0.862, 9.382], [2.43, 3.351, 14.383], [9.142, 8.653, 8.546], [6.147, 5.694, 6.176], [2.276, 0.732, 5.746], [8.913, 0.657, 7.513], [10.339, 6.465, 11.489], [10.33, 0.14, 5.368], [1.143, 8.398, 12.777], [8.212, 4.478, 7.419], [9.68, 0.211, 11.458], [4.796, 1.503, 5.596], [9.371, 3.939, 11.213], [2.027, 4.667, 6.666], [3.058, 6.632, 10.254], [6.38, 8.392, 10.639], [4.949, 2.107, 9.786], [0.05, 9.358, 8.966], [5.512, 3.589, 9.683], [1.122, 9.736, 17.003], [3.842, 1.528, 13.236], [3.184, 5.919, 14.984], [6.69, 4.342, 6.876], [7.545, 0.778, 5.252], [4.416, 7.71, 5.981], [2.776, 3.269, 6.256], [6.066, 9.916, 10.339], [5.593, 3.934, 8.019], [2.401, 5.958, 5.698], [9.656, 5.201, 7.528], [9.346, 6.672, 6.917], [5.584, 0.174, 11.693], [8.824, 0.057, 5.98], [3.756, 5.674, 11.38], [0.208, 8.047, 11.531], [0.795, 8.381, 10.027], [1.202, 10.078, 6.073], [2.55, 5.073, 8.154], [4.798, 6.534, 8.298], [7.982, 6.042, 10.636], [4.489, 4.567, 10.446], [6.364, 1.635, 6.009], [6.803, 3.528, 10.717], [6.475, 1.238, 7.591], [8.286, 2.821, 10.776], [3.366, 1.736, 6.363], [7.773, 1.135, 8.575], [0.888, 9.844, 7.664], [2.205, 4.942, 14.041], [8.456, 7.984, 7.241], [6.737, 3.186, 5.764], [4.948, 6.438, 12.232], [7.392, 0.084, 9.72], [1.851, 8.677, 5.48], [4.545, 3.357, 18.626], [4.596, 2.148, 22.322], [8.11, 9.616, 17.18], [7.974, 3.363, 18.514], [1.136, 8.342, 18.52], [2.845, 0.999, 22.746], [3.837, 1.865, 16.045], [1.385, 4.59, 17.018], [2.843, 10.065, 21.219], [6.348, 10.063, 21.217], [2.017, 0.611, 14.992], [4.596, 3.4, 20.74], [9.838, 7.252, 18.49], [6.348, 8.691, 22.687], [9.846, 8.69, 22.698], [8.107, 8.652, 20.735], [1.422, 7.227, 16.81], [2.843, 6.252, 22.747], [4.715, 7.285, 16.85], [4.596, 0.676, 20.931], [9.843, 4.81, 21.223], [8.095, 5.928, 20.927], [6.347, 0.998, 22.745], [2.94, 7.278, 18.785], [8.186, 8.294, 18.687], [4.595, 7.398, 22.319], [2.921, 5.933, 17.151], [1.087, 8.652, 20.735], [8.098, 3.402, 20.738], [6.385, 7.27, 18.881], [7.873, 4.641, 17.013], [6.366, 10.034, 15.372], [1.095, 0.679, 20.93], [2.842, 4.811, 21.225], [4.594, 5.925, 20.932], [1.223, 3.412, 18.577], [6.025, 2.128, 18.19], [6.347, 3.44, 22.693], [9.857, 9.816, 19.051], [8.098, 0.679, 20.927], [0.782, 1.783, 17.483], [9.883, 8.126, 14.819], [1.094, 3.401, 20.743], [2.841, 8.691, 22.687], [6.345, 6.25, 22.746], [8.098, 2.146, 22.321], [6.345, 4.812, 21.222], [6.318, 5.92, 17.403], [4.596, 8.65, 20.735], [4.679, 4.69, 17.121], [8.331, 1.673, 17.519], [6.401, 0.365, 17.234], [4.474, 10.034, 17.218], [0.213, 0.468, 12.671], [9.827, 4.082, 19.015], [8.097, 7.398, 22.318], [7.666, 7.238, 16.49], [9.841, 3.438, 22.697], [0.601, 9.77, 14.185], [2.678, 0.623, 17.259], [1.092, 7.399, 22.32], [2.977, 2.096, 18.638], [9.842, 6.246, 22.748], [9.846, 10.06, 21.221], [9.845, 0.995, 22.748], [1.093, 5.927, 20.932], [4.555, 8.52, 18.609], [6.338, 4.58, 19.116], [2.773, 9.817, 19.052], [6.813, 7.033, 11.85], [2.845, 3.441, 22.698], [1.094, 2.145, 22.325], [6.34, 9.836, 19.026], [3.706, 9.439, 13.018], [9.853, 0.39, 17.185], [4.558, 8.005, 14.44], [10.047, 6.015, 16.08], [8.586, 1.448, 11.613], [4.885, 9.994, 9.237], [2.873, 4.645, 19.094], [6.933, 7.775, 13.692], [8.019, 8.819, 15.177], [0.674, 5.299, 14.289]]}, "structure_after_r2SCAN": {"cell_angstrom": [10.5, 10.5, 28.0], "elements": "O Si Si O O Si Si O O Si O O Si O O O O O Si O O O O O O O O O Si O O Si O O O Si Si O O O Si O O O Si O O Si O O Si Si Si O Si O O O O Si O O Si Si Si O Si Si O O O O Hf Hf O Hf Hf O O O Hf Hf O O O O O O O O O O Hf O O O Hf Hf Hf O O O O O O Hf O Hf O O O O O O O O O Hf Hf Hf O O O Hf O O O Hf O O Hf Hf Hf O O Hf O O Hf O O Hf O Hf O O Zr La La O O O O Zr O", "tags": "10001011111010010011000010101010111011110000100001011100011010100010011012111211221212221212222112122111222112121122222121111112121121222211112211111111111", "positions_angstrom": [[10.275, 0.195, 9.878], [2.773, 7.508, 6.133], [5.548, 6.995, 6.937], [3.584, 1.217, 7.878], [2.75, 4.95, 12.149], [3.217, 6.475, 8.644], [9.343, 5.399, 10.486], [9.698, 0.012, 14.629], [3.098, 0.544, 10.701], [3.866, 0.262, 12.134], [8.506, 2.414, 9.203], [2.497, 7.604, 7.733], [3.343, 2.034, 14.415], [8.548, 8.969, 5.976], [0.393, 4.509, 6.712], [9.424, 9.181, 11.811], [6.854, 7.806, 7.449], [10.115, 5.268, 9.075], [4.002, 0.882, 9.37], [2.741, 3.485, 14.25], [9.142, 8.653, 8.546], [6.147, 5.694, 6.176], [2.276, 0.732, 5.746], [8.913, 0.657, 7.513], [9.905, 6.563, 11.457], [10.33, 0.14, 5.368], [1.235, 8.17, 12.609], [8.212, 4.478, 7.419], [9.91, 0.269, 11.466], [4.796, 1.503, 5.596], [9.351, 3.952, 11.223], [2.027, 4.667, 6.666], [3.037, 6.686, 10.218], [6.522, 8.308, 10.345], [4.798, 2.191, 9.855], [0.05, 9.358, 8.966], [5.572, 3.578, 9.684], [1.264, 9.673, 16.311], [4.07, 1.602, 13.024], [3.191, 6.047, 14.527], [6.69, 4.342, 6.876], [7.545, 0.778, 5.252], [4.416, 7.71, 5.981], [2.776, 3.269, 6.256], [6.046, 9.822, 10.285], [5.593, 3.934, 8.019], [2.401, 5.958, 5.698], [9.656, 5.201, 7.528], [9.346, 6.672, 6.917], [5.39, -0.277, 11.74], [8.824, 0.057, 5.98], [3.801, 5.739, 11.283], [0.131, 8.013, 11.491], [0.728, 8.313, 9.996], [1.202, 10.078, 6.073], [2.55, 5.073, 8.154], [4.798, 6.534, 8.298], [7.787, 5.775, 10.255], [4.795, 4.789, 10.417], [6.364, 1.635, 6.009], [6.818, 3.305, 10.746], [6.475, 1.238, 7.591], [8.358, 2.753, 10.785], [3.366, 1.736, 6.363], [7.773, 1.135, 8.575], [0.888, 9.844, 7.664], [2.27, 4.95, 13.718], [8.456, 7.984, 7.241], [6.737, 3.186, 5.764], [4.851, 6.645, 12.152], [7.314, 0.207, 9.812], [1.851, 8.677, 5.48], [4.65, 3.247, 17.919], [4.697, 2.076, 21.692], [8.202, 9.634, 16.557], [8.058, 3.286, 17.897], [1.204, 8.287, 17.918], [2.946, 0.928, 22.116], [4.231, 1.926, 15.816], [1.486, 4.526, 16.455], [2.944, 9.993, 20.589], [6.449, 9.992, 20.587], [2.219, 0.887, 14.788], [4.696, 3.329, 20.11], [9.914, 7.2, 17.956], [6.448, 8.619, 22.057], [9.947, 8.618, 22.068], [8.207, 8.581, 20.105], [1.476, 7.132, 16.319], [2.944, 6.18, 22.117], [4.841, 7.224, 16.306], [4.696, 0.604, 20.301], [9.944, 4.738, 20.593], [8.196, 5.857, 20.297], [6.447, 0.927, 22.115], [3.047, 7.241, 18.225], [8.252, 8.24, 18.029], [4.696, 7.326, 21.689], [3.014, 5.883, 16.622], [1.188, 8.58, 20.105], [8.199, 3.331, 20.108], [6.473, 7.197, 18.323], [7.943, 4.56, 16.392], [6.473, 9.938, 14.756], [1.195, 0.608, 20.3], [2.943, 4.74, 20.595], [4.695, 5.854, 20.302], [1.318, 3.366, 18.01], [6.209, 2.025, 17.777], [6.448, 3.368, 22.063], [9.979, 9.756, 18.407], [8.198, 0.607, 20.297], [0.861, 1.68, 17.08], [10.095, 8.06, 14.58], [1.195, 3.329, 20.113], [2.942, 8.62, 22.057], [6.446, 6.179, 22.116], [8.198, 2.074, 21.691], [6.446, 4.741, 20.592], [6.428, 5.854, 16.822], [4.697, 8.579, 20.105], [4.795, 4.653, 16.483], [8.404, 1.672, 16.768], [6.478, 0.345, 16.614], [4.55, 9.904, 16.558], [0.667, 0.449, 12.443], [9.911, 4.052, 18.383], [8.198, 7.326, 21.688], [7.781, 7.242, 16.003], [9.942, 3.366, 22.067], [1.028, 9.674, 13.946], [2.797, 0.586, 16.822], [1.193, 7.327, 21.69], [3.056, 2.045, 18.179], [9.943, 6.175, 22.118], [9.946, 9.988, 20.591], [9.946, 0.923, 22.118], [1.194, 5.855, 20.302], [4.673, 8.438, 18.017], [6.425, 4.512, 18.48], [2.86, 9.756, 18.449], [6.742, 6.856, 11.514], [2.946, 3.369, 22.068], [1.195, 2.074, 21.695], [6.431, 9.774, 18.376], [3.241, 9.633, 13.124], [9.939, 0.37, 16.596], [4.826, 8.26, 14.172], [10.086, 5.876, 15.634], [8.787, 1.452, 11.672], [4.89, 10.03, 9.187], [3.016, 4.584, 18.469], [7.16, 7.621, 13.254], [8.288, 8.804, 14.569], [0.707, 5.162, 13.833]]}, "run_times": ["melt and quench of 2 cells with the learned potential PET-MAD, 64 runs (155 atoms): 3,767 to 5,596 s each on 4 vCPUs (AMD EPYC, Intel Xeon).", "r²SCAN relaxation, 128 runs (155 atoms): 109 to 782 s each on 16 vCPUs (AMD EPYC, Intel Xeon).", "HSE06 single point, 3 runs (155 atoms): 532 to 714 s each on 16 vCPUs (AMD EPYC, Intel Xeon)."]}